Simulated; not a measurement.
{"formula": "CaAlH5", "space_group": "P2_1/c", "property": "Seebeck coefficient against doping and temperature", "of": {"carriers": "holes"}, "method": {"name": "Boltzmann equation at a constant relaxation time, on HSE06's bands with spin–orbit coupling, as our own script fitted them to its levels and r²SCAN's", "program": "The DFT code and BoltzTraP2 26.3.1", "known_error": "In our only tests with gaps over 1 eV in r²SCAN, on three oxides and TiCoSb, whose gaps reach 2.2 eV, it fell short of all 14 measured coefficients, typically by a third. Our checks add no k-points between the lines that a note describes, so a value can occasionally be off by several times what they show, above all where many bands cross near an edge, as in a supercell."}, "notes": ["Each mass is that of one parabolic band with as many holes and the same conductivity or Seebeck coefficient.", "The values without an axis are for grains of all orientations side by side. In so low a symmetry the axes are the conductivity's principal ones, which are found anew at each doping and temperature.", "While one sign of carrier conducts, the coefficient depends on how the relaxation time changes with energy, and not on its length. The second set of values has scattering in proportion to the density of states, which in doped crystals missed measurements by more, nearly always falling short, and sometimes had the wrong sign.", "Doping only moves the Fermi level in the static crystal's bands, which is crude at 10²¹ per cm³. Phonon drag and polarons are left out, and whether the crystal can be so doped or so heated isn't calculated.", "The remaining notes are on the crystal's structure and ground state.", "The gap in r²SCAN is typically 20 to 30% too narrow, by our tests."], "values": {"net_doping_per_cm3": [1e+18, 1e+19, 1e+20, 1e+21], "seebeck_coefficient_microvolt_per_K": {"300 K": [471, 276, 108, 53], "600 K": [576, 380, 199, 88], "900 K": [650, 453, 264, 113]}, "seebeck_coefficient_with_scattering_by_density_of_states_microvolt_per_K": {"300 K": [426, 232, 66, 3], "600 K": [506, 308, 121, 8], "900 K": [561, 364, 172, 31]}, "seebeck_coefficient_by_axis_microvolt_per_K": {"best conducting": {"300 K": [471, 276, 107, 53], "600 K": [575, 378, 197, 85], "900 K": [648, 451, 262, 111]}, "second": {"300 K": [470, 275, 106, 49], "600 K": [570, 373, 191, 81], "900 K": [640, 442, 253, 104]}, "third": {"300 K": [475, 280, 113, 60], "600 K": [593, 397, 219, 102], "900 K": [674, 477, 288, 130]}}, "conductivity_over_relaxation_time_1e18_per_ohm_m_s": {"300 K": [0.035, 0.35, 3.3, 23], "600 K": [0.032, 0.31, 3.0, 21], "900 K": [0.026, 0.26, 2.5, 19]}, "conductivity_over_relaxation_time_by_axis_1e18_per_ohm_m_s": {"best conducting": {"300 K": [0.047, 0.47, 4.5, 30], "600 K": [0.042, 0.42, 3.9, 28], "900 K": [0.035, 0.35, 3.3, 24]}, "second": {"300 K": [0.042, 0.42, 3.9, 23], "600 K": [0.037, 0.36, 3.4, 21], "900 K": [0.029, 0.29, 2.8, 19]}, "third": {"300 K": [0.017, 0.17, 1.7, 16], "600 K": [0.016, 0.16, 1.6, 14], "900 K": [0.015, 0.15, 1.5, 13]}}, "fermi_level_below_the_valence_band_top_eV": {"300 K": [-0.08, -0.01, 0.08, 0.28], "600 K": [-0.21, -0.09, 0.05, 0.26], "900 K": [-0.38, -0.2, -0.01, 0.24]}, "conductivity_mass_in_electron_masses": {"300 K": [0.8, 0.8, 0.84, 1.2], "600 K": [0.89, 0.9, 0.95, 1.3], "900 K": [1.1, 1.1, 1.1, 1.5]}, "seebeck_mass_in_electron_masses": {"300 K": [0.84, 0.84, 0.85, 1.8], "600 K": [0.95, 0.95, 1.0, 1.5], "900 K": [1.1, 1.1, 1.2, 1.4]}, "highest_power_factor_over_relaxation_time_1e10_W_per_m_K2_s": {"300 K": 6.5, "600 K": 17, "900 K": 26}, "doping_at_that_power_factor_per_cm3": {"300 K": 9e+20, "600 K": 7e+20, "900 K": 6e+20}, "seebeck_coefficient_at_that_power_factor_microvolt_per_K": {"300 K": 56, "600 K": 103, "900 K": 145}, "with_a_coefficient_of_at_least_100_microvolt_per_K": {"highest_power_factor_over_relaxation_time_1e10_W_per_m_K2_s": {"300 K": 4.0}, "doping_at_that_power_factor_per_cm3": {"300 K": 6e+19}, "seebeck_coefficient_at_that_power_factor_microvolt_per_K": {"300 K": 138}}, "gap_of_these_bands_eV": 3.62}, "structure": {"cell": {"a": 8.309, "b": 6.901, "c": 12.346, "beta": 128.4}, "sites": [["Ca", "4e", 0.1595, 0.2296, 0.3497], ["Ca", "4e", 0.2815, 0.7693, 0.0433], ["Al", "4e", 0.2863, 0.2196, 0.6579], ["Al", "4e", 0.3059, 0.6921, 0.3106], ["H", "4e", 0.0612, 0.2137, 0.6308], ["H", "4e", 0.111, 0.7115, 0.1395], ["H", "4e", 0.1503, 0.5639, 0.3359], ["H", "4e", 0.1957, 0.6135, 0.8373], ["H", "4e", 0.2356, 0.057, 0.5381], ["H", "4e", 0.2281, 0.0979, 0.0461], ["H", "4e", 0.3842, 0.0296, 0.7875], ["H", "4e", 0.389, 0.1444, 0.3027], ["H", "4e", 0.4531, 0.6965, 0.7759], ["H", "4e", 0.4961, 0.6951, 0.4826]], "relaxed_in": "r²SCAN", "starting_structure": "a measured one from the Crystallography Open Database"}, "ground_state": {"method": "r²SCAN", "program": "dft", "energy_above_hull_meV_per_atom": 0, "magnetic_order": "none"}, "notes_on_the_results": {"notes": ["The bands are r²SCAN's, corrected by a fit to HSE06's own levels at 35 k-points. Near the edges the fit misses a point that is left out of it by about 3 meV, on average.", "The bands have a gap of 3.62 eV, against a gap of 2.99 eV in r²SCAN with spin–orbit coupling.", "Within 0.3 eV of their top, the valence bands have maxima at the zone-boundary point k = (0.5, 0, 0) (one valley) and at the zone-boundary point k = (0.5, 0, 0) (one valley, 0.20 eV lower). Here k is in the reciprocal axes of the conventional cell. Valleys with a barrier of under 15 meV between them count as one. Where two bands cross, the interpolation can make the crossing look like a valley.", "The sums count the calculated bands' states within 1.2 eV of the band edges, with BoltzTraP2's limit on the Fermi function's argument (fd._FD_XMAX) set to 60. For the second set, our script finds the mean squared velocity at each energy in bins of 0.005 meV, on up to eight randomly shifted k-meshes.", "BoltzTraP2 interpolated the bands from 439 k-points that symmetry leaves distinct, and misses further points near the edges by about 1 meV. The crystal's lattice planes lie up to 9.7 Å apart, so each k-point near a band edge was put on a line of 12 across the zone, at right angles to those planes. As a check, the sums were repeated with lines of half as many, and with a Fourier series that is smoother from one line to the next, each time with other random shifts. That changes the given tables of Seebeck coefficients and conductivities by 1% or less, with a coefficient's size taken as at least 86 μV/K and at most 500.", "The highest power factor is sought among the dopings of 10¹⁷ to 10²¹ per cm³ that give the coefficient the carriers' own sign, and leave the Fermi level within 0.5 eV of the gap. At 300 K its coefficient is under 100 μV/K in size, so the carriers' own conduction of heat would leave a poor thermoelectric."]}, "run_times": {"this_property": ["r²SCAN+SOC single point with band energies, 6 runs (56 atoms, 24 k-points): from 14 s (bands at 5 k-points) to 3.5 min (bands at 64 k-points) on 16 vCPUs, summing to 6.5 min.", "Gaussian-process model of a hybrid's correction to the bands, 3 runs: 1 to 2 s each on 4 vCPUs (AMD EPYC), summing to 4 s.", "HSE06+SOC single point with band energies, 2 runs (56 atoms, 8 k-points, light settings): 70 s (bands at 12 k-points) and 2.1 min (bands at 18 k-points) on 32 vCPUs (AMD EPYC).", "r²SCAN+SOC single point with band energies, 4 runs (56 atoms, 24 k-points, bands at 76 k-points): 88 s to 3.2 min each on 16 vCPUs (Intel Xeon), summing to 10 min.", "BoltzTraP2, band interpolation and Boltzmann transport, 3 runs (56 atoms, 13 bands): from 9 s to 11 s (both of those: 439 irreducible k-points) on 4 vCPUs (Intel Xeon), summing to 31 s.", "BoltzTraP2, band interpolation and search for valleys (56 atoms, 13 bands, 141 irreducible k-points): 2 s on 4 vCPUs (Intel Xeon).", "Together these used 6.2 vCPU-hours."]}}